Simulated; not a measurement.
{"formula": "CuTi2O2(PO4)2", "space_group": "P2_1/c", "property": "infrared spectrum", "method": {"name": "r²SCAN, from the harmonic vibrations at Γ and the Born charges, with those charges from Berry phases, and with the electronic permittivity in HSE06", "program": "dft", "known_error": "In our tests of r²SCAN on 200 measured infrared and Raman lines of 41 crystals, half of the frequencies were within 1.6% and nine in ten within 7%, soft ones worst, but no intensity was compared with a measurement; none of those tests was on a magnet."}, "notes": ["In our tests HSE06's electronic permittivity was 5% below the measured one in MnO, and 7 to 25% below PBEsol+U's in four oxides.", "By symmetry, the optical modes are 21Ag + 21Bg, seen in Raman spectra alone; and 23Au + 22Bu, seen in infrared spectra alone.", "Only a few kinds of bond are examined in naming a mode's motion, so it may also stretch others.", "The lines are at their harmonic, transverse frequencies. Stability away from Γ wasn't calculated. Intensities are areas, averaged over directions and for a mole of the formula as it's written. A relative one has the largest as 100, and is null where symmetry forbids the line. Brackets give the direction of the field that is absorbed. Only the main shares of the kinetic energy are given.", "The remaining notes are on the crystal's structure and ground state.", "r²SCAN can choose the wrong magnetic order, or give one to a crystal that really has none."], "caution": "The crystal's structure or ground state is in some doubt; see the notes after the results.", "values": {"infrared_active_lines": 45, "strongest_line_cm-1": 684, "its_intensity_km_per_mol": 3518, "total_intensity_km_per_mol": 20331, "highest_polar_longitudinal_frequency_cm-1": 1231, "lines": [{"frequency_cm-1": 66, "symmetry": "Bg", "relative_intensity": null, "raman_active": true, "kinetic_energy": "O 95%", "motion": "turns PO₄ groups"}, {"frequency_cm-1": 100, "symmetry": "Au (∥ b)", "relative_intensity": 0, "raman_active": false, "kinetic_energy": "Cu 86%"}, {"frequency_cm-1": 107, "symmetry": "Bu (⊥ b)", "relative_intensity": 0, "raman_active": false, "kinetic_energy": "Cu 72%, O 17%"}, {"frequency_cm-1": 110, "symmetry": "Ag", "relative_intensity": null, "raman_active": true, "kinetic_energy": "O 85%", "motion": "turns PO₄ groups"}, {"frequency_cm-1": 125, "symmetry": "Au (∥ b)", "relative_intensity": 0, "raman_active": false, "kinetic_energy": "O 63%, Cu 20%"}, {"frequency_cm-1": 128, "symmetry": "Au (∥ b)", "relative_intensity": 0, "raman_active": false, "kinetic_energy": "O 48%, Cu 23%, Ti 18%"}, {"frequency_cm-1": 132, "symmetry": "Bu (⊥ b)", "relative_intensity": 0, "raman_active": false, "kinetic_energy": "O 58%, Cu 23%, Ti 17%"}, {"frequency_cm-1": 135, "symmetry": "Ag", "relative_intensity": null, "raman_active": true, "kinetic_energy": "O 76%, Ti 17%"}, {"frequency_cm-1": 150, "symmetry": "Ag", "relative_intensity": null, "raman_active": true, "kinetic_energy": "O 50%, Ti 38%"}, {"frequency_cm-1": 164, "symmetry": "Bg", "relative_intensity": null, "raman_active": true, "kinetic_energy": "O 65%, P 20%, Ti 16%", "motion": "shifts PO₄ groups"}, {"frequency_cm-1": 178, "symmetry": "Bu (⊥ b)", "relative_intensity": 10, "raman_active": false, "kinetic_energy": "O 51%, Cu 40%"}, {"frequency_cm-1": 179, "symmetry": "Bg", "relative_intensity": null, "raman_active": true, "kinetic_energy": "O 60%, Ti 24%, P 16%"}, {"frequency_cm-1": 184, "symmetry": "Au (∥ b)", "relative_intensity": 1, "raman_active": false, "kinetic_energy": "O 59%, Cu 30%"}, {"frequency_cm-1": 188, "symmetry": "Ag", "relative_intensity": null, "raman_active": true, "kinetic_energy": "O 47%, Ti 34%, P 19%"}, {"frequency_cm-1": 199, "symmetry": "Ag", "relative_intensity": null, "raman_active": true, "kinetic_energy": "O 55%, Ti 28%, P 17%"}, {"frequency_cm-1": 206, "symmetry": "Bg", "relative_intensity": null, "raman_active": true, "kinetic_energy": "O 79%, Ti 16%", "motion": "turns PO₄ groups"}, {"frequency_cm-1": 207, "symmetry": "Au (∥ b)", "relative_intensity": 0, "raman_active": false, "kinetic_energy": "O 50%, Cu 37%"}, {"frequency_cm-1": 227, "symmetry": "Bu (⊥ b)", "relative_intensity": 3, "raman_active": false, "kinetic_energy": "O 61%, Ti 19%"}, {"frequency_cm-1": 229, "symmetry": "Bu (⊥ b)", "relative_intensity": 0, "raman_active": false, "kinetic_energy": "O 59%, Cu 31%"}, {"frequency_cm-1": 234, "symmetry": "Au (∥ b)", "relative_intensity": 0, "raman_active": false, "kinetic_energy": "O 80%"}, {"frequency_cm-1": 240, "symmetry": "Bg", "relative_intensity": null, "raman_active": true, "kinetic_energy": "O 71%, Ti 25%"}, {"frequency_cm-1": 246, "symmetry": "Ag", "relative_intensity": null, "raman_active": true, "kinetic_energy": "O 54%, Ti 41%"}, {"frequency_cm-1": 258, "symmetry": "Au (∥ b)", "relative_intensity": 0, "raman_active": false, "kinetic_energy": "O 70%, Cu 20%", "motion": "turns PO₄ groups"}, {"frequency_cm-1": 262, "symmetry": "Ag", "relative_intensity": null, "raman_active": true, "kinetic_energy": "O 92%"}, {"frequency_cm-1": 266, "symmetry": "Bg", "relative_intensity": null, "raman_active": true, "kinetic_energy": "O 71%, Ti 18%"}, {"frequency_cm-1": 268, "symmetry": "Bu (⊥ b)", "relative_intensity": 0, "raman_active": false, "kinetic_energy": "O 58%, Cu 20%"}, {"frequency_cm-1": 275, "symmetry": "Bg", "relative_intensity": null, "raman_active": true, "kinetic_energy": "O 65%, Ti 30%"}, {"frequency_cm-1": 275, "symmetry": "Bu (⊥ b)", "relative_intensity": 1, "raman_active": false, "kinetic_energy": "O 45%, Ti 37%"}, {"frequency_cm-1": 297, "symmetry": "Au (∥ b)", "relative_intensity": 5, "raman_active": false, "kinetic_energy": "O 62%, Ti 35%"}, {"frequency_cm-1": 299, "symmetry": "Ag", "relative_intensity": null, "raman_active": true, "kinetic_energy": "O 68%, P 17%"}, {"frequency_cm-1": 304, "symmetry": "Bu (⊥ b)", "relative_intensity": 2, "raman_active": false, "kinetic_energy": "O 78%"}, {"frequency_cm-1": 310, "symmetry": "Bg", "relative_intensity": null, "raman_active": true, "kinetic_energy": "O 70%, Ti 23%"}, {"frequency_cm-1": 314, "symmetry": "Au (∥ b)", "relative_intensity": 2, "raman_active": false, "kinetic_energy": "O 58%, P 15%"}, {"frequency_cm-1": 323, "symmetry": "Bu (⊥ b)", "relative_intensity": 12, "raman_active": false, "kinetic_energy": "O 52%, Ti 29%"}, {"frequency_cm-1": 334, "symmetry": "Au (∥ b)", "relative_intensity": 7, "raman_active": false, "kinetic_energy": "O 68%, Ti 17%"}, {"frequency_cm-1": 337, "symmetry": "Ag", "relative_intensity": null, "raman_active": true, "kinetic_energy": "O 82%, Ti 16%"}, {"frequency_cm-1": 339, "symmetry": "Bu (⊥ b)", "relative_intensity": 36, "raman_active": false, "kinetic_energy": "O 53%, Ti 32%"}, {"frequency_cm-1": 347, "symmetry": "Au (∥ b)", "relative_intensity": 8, "raman_active": false, "kinetic_energy": "O 77%, Ti 19%"}, {"frequency_cm-1": 348, "symmetry": "Bg", "relative_intensity": null, "raman_active": true, "kinetic_energy": "O 76%"}, {"frequency_cm-1": 353, "symmetry": "Bu (⊥ b)", "relative_intensity": 7, "raman_active": false, "kinetic_energy": "O 73%", "motion": "turns PO₄ groups"}, {"frequency_cm-1": 353, "symmetry": "Ag", "relative_intensity": null, "raman_active": true, "kinetic_energy": "O 80%"}, {"frequency_cm-1": 359, "symmetry": "Bg", "relative_intensity": null, "raman_active": true, "kinetic_energy": "O 79%"}, {"frequency_cm-1": 367, "symmetry": "Ag", "relative_intensity": null, "raman_active": true, "kinetic_energy": "O 62%, Ti 37%"}, {"frequency_cm-1": 371, "symmetry": "Bu (⊥ b)", "relative_intensity": 14, "raman_active": false, "kinetic_energy": "O 85%"}, {"frequency_cm-1": 376, "symmetry": "Bu (⊥ b)", "relative_intensity": 13, "raman_active": false, "kinetic_energy": "O 84%"}, {"frequency_cm-1": 380, "symmetry": "Bg", "relative_intensity": null, "raman_active": true, "kinetic_energy": "O 76%, Ti 19%"}, {"frequency_cm-1": 381, "symmetry": "Au (∥ b)", "relative_intensity": 18, "raman_active": false, "kinetic_energy": "O 59%, Ti 29%"}, {"frequency_cm-1": 387, "symmetry": "Ag", "relative_intensity": null, "raman_active": true, "kinetic_energy": "O 97%", "motion": "bends PO₄ groups"}, {"frequency_cm-1": 399, "symmetry": "Au (∥ b)", "relative_intensity": 3, "raman_active": false, "kinetic_energy": "O 59%, Ti 26%"}, {"frequency_cm-1": 417, "symmetry": "Au (∥ b)", "relative_intensity": 4, "raman_active": false, "kinetic_energy": "O 63%, Ti 29%"}, {"frequency_cm-1": 435, "symmetry": "Bg", "relative_intensity": null, "raman_active": true, "kinetic_energy": "O 53%, Ti 47%"}, {"frequency_cm-1": 485, "symmetry": "Ag", "relative_intensity": null, "raman_active": true, "kinetic_energy": "O 92%", "motion": "bends PO₄ groups"}, {"frequency_cm-1": 512, "symmetry": "Bg", "relative_intensity": null, "raman_active": true, "kinetic_energy": "O 78%, Ti 16%", "motion": "bends PO₄ groups"}, {"frequency_cm-1": 514, "symmetry": "Au (∥ b)", "relative_intensity": 2, "raman_active": false, "kinetic_energy": "O 71%, P 25%", "motion": "bends PO₄ groups"}, {"frequency_cm-1": 529, "symmetry": "Bu (⊥ b)", "relative_intensity": 13, "raman_active": false, "kinetic_energy": "O 72%, P 19%", "motion": "bends PO₄ groups"}, {"frequency_cm-1": 558, "symmetry": "Au (∥ b)", "relative_intensity": 9, "raman_active": false, "kinetic_energy": "O 73%, P 19%", "motion": "bends PO₄ groups"}, {"frequency_cm-1": 575, "symmetry": "Bg", "relative_intensity": null, "raman_active": true, "kinetic_energy": "O 67%, P 32%", "motion": "bends PO₄ groups"}, {"frequency_cm-1": 575, "symmetry": "Bu (⊥ b)", "relative_intensity": 0, "raman_active": false, "kinetic_energy": "O 62%, P 26%", "motion": "bends PO₄ groups"}, {"frequency_cm-1": 589, "symmetry": "Ag", "relative_intensity": null, "raman_active": true, "kinetic_energy": "O 67%, P 25%", "motion": "bends PO₄ groups"}, {"frequency_cm-1": 602, "symmetry": "Bg", "relative_intensity": null, "raman_active": true, "kinetic_energy": "O 68%, P 27%", "motion": "bends PO₄ groups"}, {"frequency_cm-1": 603, "symmetry": "Au (∥ b)", "relative_intensity": 4, "raman_active": false, "kinetic_energy": "O 62%, P 32%", "motion": "bends PO₄ groups"}, {"frequency_cm-1": 605, "symmetry": "Ag", "relative_intensity": null, "raman_active": true, "kinetic_energy": "O 57%, P 30%", "motion": "bends PO₄ groups"}, {"frequency_cm-1": 611, "symmetry": "Bu (⊥ b)", "relative_intensity": 12, "raman_active": false, "kinetic_energy": "O 69%, P 24%", "motion": "bends PO₄ groups"}, {"frequency_cm-1": 632, "symmetry": "Bu (⊥ b)", "relative_intensity": 3, "raman_active": false, "kinetic_energy": "O 65%, P 24%", "motion": "bends PO₄ groups"}, {"frequency_cm-1": 634, "symmetry": "Ag", "relative_intensity": null, "raman_active": true, "kinetic_energy": "O 68%, P 23%", "motion": "bends PO₄ groups"}, {"frequency_cm-1": 639, "symmetry": "Bg", "relative_intensity": null, "raman_active": true, "kinetic_energy": "O 67%, P 26%", "motion": "bends PO₄ groups"}, {"frequency_cm-1": 643, "symmetry": "Au (∥ b)", "relative_intensity": 0, "raman_active": false, "kinetic_energy": "O 65%, P 25%", "motion": "bends PO₄ groups"}, {"frequency_cm-1": 684, "symmetry": "Bu (⊥ b)", "relative_intensity": 100, "raman_active": false, "kinetic_energy": "O 84%", "motion": "stretches Ti–O"}, {"frequency_cm-1": 692, "symmetry": "Ag", "relative_intensity": null, "raman_active": true, "kinetic_energy": "O 83%", "motion": "stretches Ti–O"}, {"frequency_cm-1": 798, "symmetry": "Au (∥ b)", "relative_intensity": 7, "raman_active": false, "kinetic_energy": "O 74%, Ti 23%", "motion": "stretches Ti–O"}, {"frequency_cm-1": 804, "symmetry": "Bg", "relative_intensity": null, "raman_active": true, "kinetic_energy": "O 71%, Ti 24%", "motion": "stretches Ti–O"}, {"frequency_cm-1": 970, "symmetry": "Ag", "relative_intensity": null, "raman_active": true, "kinetic_energy": "O 66%, P 34%", "motion": "stretches P–O antisymmetrically"}, {"frequency_cm-1": 970, "symmetry": "Bu (⊥ b)", "relative_intensity": 58, "raman_active": false, "kinetic_energy": "O 65%, P 35%", "motion": "stretches P–O antisymmetrically"}, {"frequency_cm-1": 976, "symmetry": "Au (∥ b)", "relative_intensity": 15, "raman_active": false, "kinetic_energy": "O 67%, P 32%", "motion": "stretches P–O antisymmetrically"}, {"frequency_cm-1": 985, "symmetry": "Bg", "relative_intensity": null, "raman_active": true, "kinetic_energy": "O 70%, P 30%", "motion": "stretches P–O antisymmetrically"}, {"frequency_cm-1": 1006, "symmetry": "Au (∥ b)", "relative_intensity": 69, "raman_active": false, "kinetic_energy": "O 63%, P 37%", "motion": "stretches P–O antisymmetrically"}, {"frequency_cm-1": 1007, "symmetry": "Ag", "relative_intensity": null, "raman_active": true, "kinetic_energy": "O 63%, P 36%", "motion": "stretches P–O antisymmetrically"}, {"frequency_cm-1": 1039, "symmetry": "Bu (⊥ b)", "relative_intensity": 44, "raman_active": false, "kinetic_energy": "O 87%", "motion": "stretches P–O"}, {"frequency_cm-1": 1041, "symmetry": "Bg", "relative_intensity": null, "raman_active": true, "kinetic_energy": "O 80%, P 18%", "motion": "stretches P–O"}, {"frequency_cm-1": 1043, "symmetry": "Bu (⊥ b)", "relative_intensity": 74, "raman_active": false, "kinetic_energy": "O 71%, P 28%", "motion": "stretches P–O antisymmetrically"}, {"frequency_cm-1": 1054, "symmetry": "Au (∥ b)", "relative_intensity": 8, "raman_active": false, "kinetic_energy": "O 92%", "motion": "stretches P–O"}, {"frequency_cm-1": 1061, "symmetry": "Ag", "relative_intensity": null, "raman_active": true, "kinetic_energy": "O 83%, P 16%", "motion": "stretches P–O"}, {"frequency_cm-1": 1069, "symmetry": "Ag", "relative_intensity": null, "raman_active": true, "kinetic_energy": "O 72%, P 27%", "motion": "stretches P–O"}, {"frequency_cm-1": 1071, "symmetry": "Bg", "relative_intensity": null, "raman_active": true, "kinetic_energy": "O 73%, P 26%", "motion": "stretches P–O"}, {"frequency_cm-1": 1127, "symmetry": "Bg", "relative_intensity": null, "raman_active": true, "kinetic_energy": "O 67%, P 33%", "motion": "stretches P–O antisymmetrically"}, {"frequency_cm-1": 1129, "symmetry": "Au (∥ b)", "relative_intensity": 4, "raman_active": false, "kinetic_energy": "O 67%, P 33%", "motion": "stretches P–O antisymmetrically"}, {"frequency_cm-1": 1156, "symmetry": "Bu (⊥ b)", "relative_intensity": 7, "raman_active": false, "kinetic_energy": "O 65%, P 35%", "motion": "stretches P–O antisymmetrically"}]}, "structure": {"cell": {"a": 7.055, "b": 7.845, "c": 7.281, "beta": 119.11}, "sites": [["Cu", "2a", 0, 0, 0], ["Ti", "4e", 0.2626, 0.2184, 0.4644], ["P", "4e", 0.2502, 0.5977, 0.2521], ["O", "4e", 0.0565, 0.7122, 0.1221], ["O", "4e", 0.1843, 0.029, 0.8755], ["O", "4e", 0.2248, 0.1474, 0.2222], ["O", "4e", 0.3126, 0.0096, 0.6142], ["O", "4e", 0.4413, 0.7075, 0.4032]], "relaxed_in": "r²SCAN", "starting_structure": "a calculated one from the Materials Project"}, "ground_state": {"method": "r²SCAN", "program": "dft", "energy_above_hull_meV_per_atom": 0, "magnetic_order": "ferromagnetic", "kind_of_order_is_decided_in_this_method": false}, "notes_on_the_results": {"notes": ["The Born charges, as means over directions and each element's atoms, are 2.12 for Cu, 5.18 for Ti, 4.67 for P and −2.18 for O. A line's dipole needn't follow from the mean Born charges, since their principal values run from 1.55 to 2.53 for Cu, from 4.00 to 6.21 for Ti and from −4.93 to −0.84 for O.", "The remaining notes are on the crystal's structure and ground state.", "The magnetic order is undecided, since the lowest states are too close to rank with confidence.", "The gap depends on the order: in r²SCAN and on the same k-points, another state, with opposed spins and no net moment, has a gap that is 0.16 eV wider.", "Without a U, the gap in r²SCAN of a compound with moments on an open d shell can be several times too narrow."]}, "run_times": {"this_property": ["r²SCAN finite-difference Γ-point phonons with their ground state (30 atoms, 72 k-points, spin-polarised): 44 min on 16 vCPUs (AMD EPYC).", "r²SCAN single point with Berry-phase polarisation, 46 runs (30 atoms, 150 k-points, spin-polarised): 2.7 to 7.3 min each on 16 vCPUs (AMD EPYC), summing to 3.8 h.", "HSE06 single point (30 atoms, 3×3×3 k-mesh, spin-polarised): 66 s on 16 vCPUs (AMD EPYC).", "HSE06 DFPT permittivity and Born charges with their ground state (30 atoms, 3×3×3 k-mesh, spin-polarised): 31 min on 32 vCPUs (AMD EPYC).", "Together these used 90 vCPU-hours."]}}